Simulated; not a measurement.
{"formula": "Zr2AuAl", "space_group": "I4/mmm", "property": "plasma frequency and Fermi velocity", "method": {"name": "r²SCAN", "program": "The DFT code and BoltzTraP2 26.3.1", "known_error": "In our tests on 28 metals, its plasma frequencies missed the measured ones by 13% in the median and were mostly too high, most of all in the magnets Fe and FeSn, at 1.7 and 2.6 times the measured."}, "notes": ["BoltzTraP2 interpolated the bands from 625 irreducible k-points. The sums over the Fermi surface are at 300 K, without spin–orbit coupling. The plasma frequency is Drude's, unscreened. All electrons are taken to have one mean free path λ, which isn't calculated. Correlations that make electrons heavier are left out."], "values": {"plasma_frequency_eV": 5.14, "rms_fermi_velocity_1e5_m_per_s": 4.62, "resistivity_times_mean_free_path_1e-16_ohm_m2": 9.2, "lowest_plasma_frequency_eV": 4.23, "highest_plasma_frequency_eV": 5.54, "resistivity_times_mean_free_path_along_best_axis_1e-16_ohm_m2": 7.75, "resistivity_times_mean_free_path_along_worst_axis_1e-16_ohm_m2": 14.7}, "structure": {"cell": {"a": 4.283, "c": 8.393}, "sites": [["Zr", "4d", 0, 0.5, 0.25], ["Au", "2a", 0, 0, 0], ["Al", "2b", 0, 0, 0.5]], "relaxed_in": "r²SCAN", "starting_structure": "a calculated one from the Alexandria database"}, "ground_state": {"method": "r²SCAN", "program": "dft", "energy_above_hull_meV_per_atom": 80, "magnetic_order": "none"}, "notes_on_the_results": {"notes": ["The plasma frequency is 5.54 eV in the ab plane and 4.23 along c, with a root mean square of 5.14. On their own k-mesh, these sums have 0.91 states per eV and atom at the Fermi level.", "The resistivity times λ is 7.75 × 10⁻¹⁶ Ω m² in the ab plane and 14.7 along c, with a harmonic mean of 9.20."]}, "run_times": {"this_property": ["r²SCAN single point with band energies, 5 runs (4 atoms, 600 k-points): from 9 s (bands at 100 k-points) to 20 s (bands at 625 k-points) on 4 vCPUs (Intel Xeon), summing to 76 s.", "BoltzTraP2, band interpolation and Boltzmann transport, 3 runs (4 atoms, 5 bands): from 7 s (288 irreducible k-points) to 10 s (625 irreducible k-points) on 4 vCPUs, summing to 25 s.", "Together these used 6.7 vCPU-minutes."]}}